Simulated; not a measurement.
{"material": "amorphous Sn₄₄Zn₃₀Si₁₄In₁₂ oxide", "nominal_atomic_percent": {"In": 4.55, "O": 62.12, "Si": 5.3, "Sn": 16.67, "Zn": 11.36}, "how_its_cells_were_made": "The learned potential PET-MAD-S 1.6 cooled 6 melts of about 99 atoms (starting temperature 3200 to 3700 K) at 70 to 81 K/ps, with its pressure corrected to DFT's, to 45% of their starting temperature, and then to 300 K in a few ps. VASP, in r²SCAN+rVV10 without spin, then relaxed each glass's atoms and volume at 0 K. Springs kept the hot anions from pairing. So fast a quench leaves more disorder than a real glass has, and the composition may really crystallise or unmix.", "cell": "Number 6 of 6. One cell's values scatter about the glass's.", "atoms_in_the_cell": {"In": 4, "O": 61, "Si": 6, "Sn": 16, "Zn": 11}, "structure": {"method": "A learned potential's quench, last relaxed in r²SCAN+rVV10 by our DFT code.", "cubic_cell_side_angstrom": 10.756, "positions_angstrom": {"In": [[8.21, 5.09, 7.28], [0.7, 1.61, 3.07], [4.1, 8.33, 9.32], [6.9, 10.59, 5.88]], "O": [[4.84, 10.2, 5.6], [8.57, 6.16, 5.53], [7.58, 3.94, 1.24], [8.82, 1.01, 9.6], [0.25, 9.7, 10.67], [8.07, 7.25, 7.8], [5.69, 1.96, 10.11], [5.17, 4.03, 8.93], [4.07, 3.95, 3.82], [10.17, 7.45, 9.28], [3.17, 5.51, 5.73], [8.26, 9.29, 9.61], [6.04, 4.58, 6.56], [2.69, 1.26, 3.59], [9.42, 9.35, 2.2], [9.1, 3.83, 5.76], [7.5, 0.35, 0.98], [6.63, 3.35, 4.24], [10.66, 1.04, 4.92], [0.48, 9.55, 7.98], [2.85, 9.09, 0.19], [7.79, 5.92, 3.06], [2.5, 0.89, 0.35], [4.7, 2.26, 5.98], [0.89, 1.42, 8.74], [9.68, 1.63, 7.16], [10.11, 8.16, 4.42], [7.72, 0.63, 4.1], [8.75, 9.87, 6.55], [5.31, 9.79, 10.52], [4.87, 7.37, 7.23], [2.44, 5.0, 8.1], [1.69, 3.42, 2.19], [3.03, 8.3, 5.07], [8.08, 3.82, 8.89], [7.18, 2.03, 6.33], [7.89, 6.72, 10.42], [3.55, 1.92, 8.44], [3.28, 9.99, 8.4], [5.18, 6.27, 4.2], [4.93, 1.41, 1.93], [1.05, 9.93, 3.23], [1.59, 3.15, 5.99], [0.54, 5.29, 4.45], [3.32, 3.37, 10.63], [4.98, 4.6, 1.39], [2.46, 0.39, 6.11], [6.87, 8.54, 5.16], [4.18, 9.56, 2.88], [0.44, 7.04, 6.85], [9.5, 2.97, 3.39], [2.89, 6.16, 3.01], [10.57, 4.53, 7.92], [10.68, 3.56, 10.44], [6.1, 0.02, 7.93], [1.92, 7.63, 9.07], [10.39, 1.46, 1.3], [4.56, 6.4, 9.62], [0.58, 7.52, 2.16], [10.02, 5.12, 2.05], [1.75, 5.83, 0.42]], "Si": [[10.67, 8.75, 3.04], [3.73, 5.5, 4.2], [8.54, 7.68, 9.32], [6.08, 3.12, 5.79], [4.36, 2.75, 9.53], [0.61, 7.91, 8.2]], "Sn": [[4.22, 0.54, 7.2], [9.41, 10.58, 0.68], [9.34, 4.96, 4.08], [4.97, 8.03, 5.34], [1.74, 10.48, 9.6], [1.2, 5.13, 6.44], [6.27, 4.71, 2.82], [4.38, 5.49, 7.76], [1.19, 5.48, 2.37], [6.76, 0.23, 9.84], [8.74, 8.05, 5.82], [9.78, 2.76, 8.85], [2.82, 10.08, 4.25], [0.87, 1.42, 6.67], [8.87, 1.99, 5.09], [4.0, 10.51, 1.18]], "Zn": [[1.5, 2.59, 0.31], [8.5, 5.98, 1.21], [9.46, 10.43, 8.22], [3.12, 2.63, 4.9], [1.31, 7.88, 0.37], [6.62, 0.97, 2.62], [1.01, 5.11, 9.51], [6.72, 3.81, 10.29], [9.4, 3.21, 1.37], [3.76, 2.99, 1.99], [3.67, 5.41, 0.23]]}}, "density": {"method": "The volume that VASP's r²SCAN+rVV10 gave after the learned potential's quench.", "known_error": "It was 4% from the measured density (root mean square) in 45 oxide glasses and dense films.", "g_per_cm3": 5.63}, "thermal_conductivity": {"method": "Calculated by the harmonic theory of Allen and Feldman, in r²SCAN+rVV10 without spin, by our plane-wave PAW DFT code. That relaxed the cell's atoms again at its volume, to 0.003 eV/Å, and found its force constants by perturbation theory, at 500 eV and Γ. They were interpolated to 4×4×4 wavevectors, with the long-ranged forces of the Born charges. A mode's diffusivity sums its couplings to the others by the heat flux, and we gave that sum's delta function a Gaussian's standard deviation of 1.1 meV, which is four spacings of the lower half of the modes. The modes have Bose–Einstein statistics, and the structure is frozen at every temperature. Anharmonicity, the long free paths of sound waves, any electrons' heat and a film's interfaces are left out.", "known_error": "It usually reads low, and it failed its check on films. For about 55 bulk oxide glasses at room temperature, it gave a median 0.8 of the measured value, and 0.65 to 1.1 for eight in ten. About a quarter of those were measured as diffusivities, which we multiplied by our own heat capacities. For 19 oxide and nitride films the median was 0.8 too, but that range was 0.5 to 1.6, and it predicted the changes between one laboratory's films no better than assuming none. In–Zn and In–Ga–Zn oxides read 0.45 to 0.75, and no oxide of Hf or Zr could be checked. Other temperatures are nearly unchecked, and the cold values can be much lower still, as Si₃N₄'s was at 100 K.", "at_300_k_w_per_m_k": 0.715, "along_x_y_and_z_at_300_k_w_per_m_k": [0.706, 0.677, 0.762], "by_temperature_w_per_m_k": {"100 K": 0.408, "150 K": 0.535, "200 K": 0.618, "250 K": 0.675, "300 K": 0.715, "400 K": 0.764, "500 K": 0.791, "600 K": 0.807}}, "dielectric_response": {"method": "Perturbation theory in r²SCAN+rVV10 by our DFT code, on a shifted 2×2×2 mesh, with the ions' part from the harmonic modes at Γ. One soft mode can dominate that part in a cell.", "known_error": "These weren't themselves checked against measurements. In 356 oxide cells both constants were a median 2% above those of a method in VASP, whose static constant erred by about 25% against measured oxides. That one was 1.6 to 1.8 times too high for five of nine films with much La or Zr, and only 0.4 to 0.6 of the four highest measured constants, those of Nb₂O₅, SrTa₂O₆, LaLuO₃ and a bismuth borate.", "electronic_dielectric_constant": 3.8, "static_dielectric_constant": 13.2, "mean_born_charges_e": {"In": 3.25, "O": -1.98, "Si": 3.28, "Sn": 4.0, "Zn": 2.18}}, "run_times": ["r²SCAN+rVV10 relaxation, perturbation theory with a field and Allen–Feldman sums in our DFT code (98 atoms): 483 s on 16 vCPUs (AMD EPYC)."]}